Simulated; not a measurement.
{"formula": "Sr2Pt3Ge", "space_group": "R-3m", "property": "plasma frequency and Fermi velocity", "method": {"name": "r²SCAN", "program": "The DFT code and BoltzTraP2 26.3.1", "known_error": "In our tests on 28 metals, its plasma frequencies missed the measured ones by 13% in the median and were mostly too high, most of all in the magnets Fe and FeSn, at 1.7 and 2.6 times the measured."}, "notes": ["BoltzTraP2 interpolated the bands from 489 irreducible k-points. The sums over the Fermi surface are at 300 K, without spin–orbit coupling. The plasma frequency is Drude's, unscreened. All electrons are taken to have one mean free path λ, which isn't calculated. Correlations that make electrons heavier are left out."], "values": {"plasma_frequency_eV": 5.27, "rms_fermi_velocity_1e5_m_per_s": 6.48, "resistivity_times_mean_free_path_1e-16_ohm_m2": 12.4, "lowest_plasma_frequency_eV": 4.29, "highest_plasma_frequency_eV": 6.83, "resistivity_times_mean_free_path_along_best_axis_1e-16_ohm_m2": 8.08, "resistivity_times_mean_free_path_along_worst_axis_1e-16_ohm_m2": 17.0}, "structure": {"cell": {"a": 5.7, "c": 12.783}, "sites": [["Sr", "6c", 0, 0, 0.376], ["Pt", "9d", 0.5, 0, 0.5], ["Ge", "3a", 0, 0, 0]], "relaxed_in": "r²SCAN", "starting_structure": "a calculated one from the Alexandria database"}, "ground_state": {"method": "r²SCAN", "program": "dft", "energy_above_hull_meV_per_atom": 97, "magnetic_order": "none"}, "notes_on_the_results": {"notes": ["The plasma frequency is 4.29 eV in the ab plane and 6.83 along c, with a root mean square of 5.27. On their own k-mesh, these sums have 0.51 states per eV and atom at the Fermi level.", "The resistivity times λ is 17.0 × 10⁻¹⁶ Ω m² in the ab plane and 8.08 along c, with a harmonic mean of 12.4."]}, "run_times": {"this_property": ["r²SCAN single point with band energies, 2 runs (6 atoms, 432 k-points): 13 s (bands at 77 k-points) and 20 s (bands at 189 k-points) on 4 vCPUs (AMD EPYC).", "r²SCAN single point with band energies, 3 runs (6 atoms, 432 k-points): from 10 s (bands at 489 k-points) to 16 s (bands at 320 k-points) on 16 vCPUs, summing to 37 s.", "BoltzTraP2, band interpolation and Boltzmann transport, 3 runs (6 atoms): from 7 s (5 bands, 77 irreducible k-points) to 12 s (5 bands, 489 irreducible k-points) on 4 vCPUs (AMD EPYC), summing to 27 s.", "Together these used 14 vCPU-minutes."]}}